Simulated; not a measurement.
{"formula": "AgPtF5", "space_group": "C2/c", "property": "band gap under pressure", "method": {"name": "r²SCAN, from cells of slightly less and more volume with the shape and atoms relaxed, at 0 K", "program": "dft", "known_error": "In our tests of r²SCAN on nine mostly stiff crystals without moments, the gap's dE/d ln V was on average 1.0 eV from the measured one and its dE/dP 7 meV per GPa, though a soft crystal's error per GPa can be many times that."}, "notes": ["The slopes leave out spin–orbit coupling, which can change them.", "The remaining notes are on the crystal's structure and ground state.", "r²SCAN puts Cu's and Ag's filled d levels too high, so such a compound's gap is typically 1 to 2 eV too narrow, and can close."], "caution": "Some of these results are doubtful; see the notes after them.", "values": {"gap_slope_with_pressure_meV_per_GPa": null, "gap_slope_with_log_volume_eV": null, "least_direct_gap_slope_with_log_volume_eV": -0.64, "hydrostatic_bulk_modulus_GPa": 19.1}, "structure": {"cell": {"a": 8.794, "b": 6.916, "c": 7.438, "beta": 110.83}, "sites": [["Ag", "4e", 0, 0.47, 0.25], ["Pt", "4a", 0, 0, 0], ["F", "4e", 0, 0.101, 0.25], ["F", "8f", 0.054, 0.2693, 0.9735], ["F", "8f", 0.2276, 0.0725, 0.6236]], "relaxed_in": "r²SCAN", "starting_structure": "a calculated one from the Alexandria database"}, "ground_state": {"method": "r²SCAN", "program": "dft", "energy_above_hull_meV_per_atom": 33, "band_gap_eV": 0.42, "band_gap_with_spin_orbit_eV": 0.46, "magnetic_order": "none"}, "notes_on_the_results": {"notes": ["With 2% less and more volume (steps of 0.02 in ln V), and the shape and atoms relaxed, the pressure changes by +0.45 and −0.32 GPa, which is a bulk modulus of 19.1 GPa. Each 1% of volume changes a by 0.88%, b by 0.25% and c by 0.26%, and the angles too.", "The r²SCAN gap changes by +14 meV when squeezed and by −37 meV when stretched. Those make no single slope, as the bottom of the conduction bands moves to another k-point when squeezed. The squeezed side alone gives a dE/d ln V of −0.68 eV and the stretched side −1.86, and neither counts as a result.", "The least direct gap changes by +14 meV when squeezed and by −11 meV when stretched, so its dE/d ln V is −0.64 eV and its dE/dP is 33.5 meV per GPa.", "Its elastic constants didn't settle whether the structure is mechanically stable, and these results are for it with its symmetry kept.", "A slope of under 1 eV in the volume is within the method's error, so even its sign is unsure.", "The remaining notes are on the crystal's structure and ground state.", "The crystal lies 33 meV per atom above another structure of this formula, one built by analogy with a form of AgGeF₅, in space group C2/c too but with its atoms arranged differently."]}, "run_times": {"this_property": ["r²SCAN relaxation in a fixed cell, 9 runs (14 atoms, 192 k-points): from 10 s (1 step) to 34 s (5 steps) on 16 vCPUs, summing to 2.7 min.", "r²SCAN single point with band energies, 3 runs (14 atoms, 147 k-points): from 7 s (bands at 46 k-points) to 12 s (bands at 63 k-points) on 16 vCPUs (AMD EPYC), summing to 29 s.", "Together these used 51 vCPU-minutes."]}}